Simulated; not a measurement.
{"formula": "LiCaMnH8", "space_group": "I-4", "property": "effective masses", "method": {"name": "r²SCAN without spin–orbit coupling or phonons, as the bare bands' conductivity masses, averaged over each edge's carriers at 300 K", "program": "The DFT code and BoltzTraP2 26.3.1"}, "notes": ["A carrier's mass is the harmonic mean over directions.", "The distance to the next band is the least at one k-point, among the states within 0.1 eV of the edge.", "Values are capped at 50 mₑ. A heavier mass is only rough, and the interpolation's noise can make it far too light.", "Coordinates of k are in the reciprocal axes of the conventional cell.", "The remaining notes are on the crystal's structure and ground state.", "The gap in r²SCAN is typically 20 to 30% too narrow, by our tests."], "caution": "Some of these results are doubtful; see the notes after them.", "structure": {"cell": {"a": 5.135, "c": 6.954}, "sites": [["Li", "2a", 0, 0, 0], ["Ca", "2b", 0, 0, 0.5], ["Mn", "2c", 0, 0.5, 0.25], ["H", "8g", 0.0976, 0.3697, 0.0659], ["H", "8g", 0.2031, 0.7238, 0.2034]], "relaxed_in": "r²SCAN", "starting_structure": "a calculated one, made by putting other elements into a structure from the Materials Project or the Crystallography Open Database and relaxing it with the learned potential PET-OMat"}, "values": {"electron_mass_mₑ": 1.6, "electron_masses_by_direction_mₑ": {"in the ab plane": 1.8, "along c": 1.2}, "electron_density_of_states_mass_mₑ": 1.6, "effective_density_of_conduction_states_at_300_K_per_cm3": 4.9e+19, "conduction_bottom_at": "zone-boundary point k = (0, 0, 1)", "distance_to_the_next_conduction_band_eV": 1.86, "hole_mass_mₑ": 9.1, "hole_masses_by_direction_mₑ": {"in the ab plane": 6.1, "along c": "over 50"}, "hole_density_of_states_mass_mₑ": 17, "effective_density_of_valence_states_at_300_K_per_cm3": 1.7e+21, "valence_top_at": "zone-boundary point k = (0.5, 0.5, 0.5)", "distance_to_the_next_valence_band_eV": 1.96}, "ground_state": {"method": "r²SCAN", "program": "dft", "energy_above_hull_meV_per_atom": 20, "magnetic_order": "none"}, "notes_on_the_results": {"notes": ["Holes, whose edge lies at the zone-boundary point k = (0.5, 0.5, 0.5): 6.10 mₑ in the ab plane and 660 along c, with a harmonic mean of 9.10. Their density-of-states mass, with all bands and valleys, is 16.5 mₑ. At the edge's own wavevector, the next band lies 2.10 eV lower. Among the states within 0.1 eV of the edge, that vertical distance falls to about 1.96 eV.", "The gap of these bands, 1.99 eV, is well under HSE06's with spin–orbit coupling, 3.62, but HSE06 can overstate the gaps of such compounds, so either may be the nearer."], "on_the_method": {"known_error": "We have no test on bands as narrow as its holes', whose masses depend strongly on the functional, and whose real carriers often hop as small polarons."}}, "run_times": {"this_property": ["r²SCAN single point with band energies, 2 runs (11 atoms, 5×5×5 k-mesh): 8 s (bands at 78 k-points) and 13 s (bands at 81 k-points) on 4 vCPUs (Intel Xeon).", "r²SCAN single point with band energies, 3 runs (11 atoms, 5×5×5 k-mesh): from 4 s to 6 s (both of those: bands at 320 k-points) on 16 vCPUs, summing to 16 s.", "BoltzTraP2, band interpolation and Boltzmann transport (11 atoms, 2 bands, 375 irreducible k-points): 5 s on 4 vCPUs (AMD EPYC).", "Together these used 6.0 vCPU-minutes."]}}